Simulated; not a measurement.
{"formula": "KTi(CO3)(PO4)", "space_group": "P2_1", "property": "effective masses", "method": {"name": "r²SCAN without spin–orbit coupling or phonons, as the bare bands' conductivity masses, averaged over each edge's carriers at 300 K", "program": "The DFT code and BoltzTraP2 26.3.1"}, "notes": ["A carrier's mass is the harmonic mean over directions.", "The distance to the next band is the least at one k-point, among the states within 0.1 eV of the edge.", "A density-of-states mass gives the effective density of states at 300 K, and can lie under the conductivity mass where a band isn't parabolic.", "Values are capped at 50 mₑ. A heavier mass is only rough, and the interpolation's noise can make it far too light.", "Coordinates of k are in the reciprocal axes of the conventional cell.", "The remaining notes are on the crystal's structure and ground state.", "In a wide-gap oxide of Ti, V, Nb, Ta, Mo or W, the gap in r²SCAN is typically 0 to 15% below the measured edge of absorption, by our tests."], "caution": "Some of these results are doubtful; see the notes after them.", "values": {"electron_mass_mₑ": 18, "electron_masses_by_direction_mₑ": {"along b": 10, "at 9° from a": 21, "at 9° from the normal to the ab plane": 41}, "electron_density_of_states_mass_mₑ": 20, "effective_density_of_conduction_states_at_300_K_per_cm3": 2.3e+21, "conduction_bottom_at": "near k = (0.51, 0.24, −0.46)", "distance_to_the_next_conduction_band_eV": 0.0, "hole_mass_mₑ": "over 50", "hole_masses_by_direction_mₑ": {"at 17° from [101]": "over 50", "along b": "over 50", "at 15° from [10−1]": "over 50"}, "hole_density_of_states_mass_mₑ": 33, "effective_density_of_valence_states_at_300_K_per_cm3": 4.8e+21, "valence_top_at": "zone-boundary point k = (0.5, 0, 0)", "distance_to_the_next_valence_band_eV": 0.0}, "structure": {"cell": {"a": 5.252, "b": 6.339, "c": 9.322, "beta": 98.36}, "sites": [["K", "2a", 0.0865, 0, 0.146], ["Ti", "2a", 0.2694, 0.8937, 0.6596], ["C", "2a", 0.4694, 0.8884, 0.9114], ["P", "2a", 0.2903, 0.3903, 0.5604], ["O", "2a", 0.0802, 0.3867, 0.4281], ["O", "2a", 0.2162, 0.8882, 0.8651], ["O", "2a", 0.2617, 0.5833, 0.6544], ["O", "2a", 0.2658, 0.1967, 0.6555], ["O", "2a", 0.4024, 0.3791, 0.1991], ["O", "2a", 0.4367, 0.3979, 0.9605], ["O", "2a", 0.4461, 0.8915, 0.4926]], "relaxed_in": "r²SCAN", "starting_structure": "a calculated one from the Alexandria database"}, "ground_state": {"method": "r²SCAN", "program": "dft", "energy_above_hull_meV_per_atom": 24, "magnetic_order": "none"}, "notes_on_the_results": {"notes": ["Holes, whose edge lies at the zone-boundary point k = (0.5, 0, 0): 52 mₑ at 17° from [101], 67 along b and 87 at 15° from [10−1], with a harmonic mean of 66. Their density-of-states mass, with all bands and valleys, is 33.1 mₑ. At the edge's own wavevector, the next band lies 0.04 eV lower. Among the states within 0.1 eV of the edge, that vertical distance falls to zero."], "on_the_method": {"known_error": "We have no test on bands as narrow as its electrons' and holes', whose masses depend strongly on the functional, and whose real carriers often hop as small polarons."}}, "run_times": {"this_property": ["r²SCAN single point with band energies, 5 runs (22 atoms, 30 k-points): from 9 s (bands at 63 k-points) to 74 s (bands at 320 k-points) on 16 vCPUs, summing to 3.2 min.", "r²SCAN single point with band energies (22 atoms, 30 k-points, bands at 2 k-points): 9 s on 4 vCPUs (AMD EPYC).", "BoltzTraP2, band interpolation and Boltzmann transport (22 atoms, 11 bands, 461 irreducible k-points): 8 s on 4 vCPUs (AMD EPYC).", "Together these used 52 vCPU-minutes."]}}